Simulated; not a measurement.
{"formula": "RuAsP", "space_group": "Pmn2_1", "property": "band gap under pressure", "method": {"name": "r²SCAN, from cells of slightly less and more volume with the shape and atoms relaxed, at 0 K", "program": "dft", "known_error": "In our tests of r²SCAN on nine mostly stiff crystals without moments, the gap's dE/d ln V was on average 1.0 eV from the measured one and its dE/dP 7 meV per GPa, though a soft crystal's error per GPa can be many times that."}, "caution": "Some of these results are doubtful; see the notes after them.", "structure": {"cell": {"a": 2.946, "b": 6.063, "c": 5.273}, "sites": [["Ru", "2a", 0, 0.236, 0], ["As", "2a", 0, 0.6229, 0.1542], ["P", "2a", 0, 0.8838, 0.8204]], "relaxed_in": "r²SCAN", "starting_structure": "a calculated one from the Open Quantum Materials Database"}, "values": {"gap_slope_with_pressure_meV_per_GPa": 3.7, "gap_slope_with_log_volume_eV": -0.66, "least_direct_gap_slope_with_log_volume_eV": -1.34, "hydrostatic_bulk_modulus_GPa": 177}, "ground_state": {"method": "r²SCAN", "program": "dft", "energy_above_hull_meV_per_atom": 6, "band_gap_eV": 0.5, "magnetic_order": "none"}, "notes_on_the_results": {"notes": ["With 2% less and more volume (steps of 0.02 in ln V), and the shape and atoms relaxed, the pressure changes by +3.71 and −3.37 GPa, which is a bulk modulus of 177 GPa. Each 1% of volume changes a by 0.46%, b by 0.30% and c by 0.24%.", "The r²SCAN gap changes by +12 meV when squeezed and by −14 meV when stretched, so dE/d ln V is −0.66 eV and dE/dP is 3.7 meV per GPa.", "The least direct gap changes by +26 meV when squeezed and by −27 meV when stretched, so its dE/d ln V is −1.34 eV and its dE/dP is 7.6 meV per GPa.", "A slope of under 1 eV in the volume is within the method's error, so even its sign is unsure.", "The remaining notes are on the crystal's structure and ground state.", "In r²SCAN, a gap as narrow as this crystal's is often half the real one, or less."]}, "run_times": {"this_property": ["r²SCAN relaxation in a fixed cell, 6 runs (6 atoms, 396 k-points): from 19 s (3 steps) to 44 s (5 steps) on 4 vCPUs, summing to 2.8 min.", "r²SCAN single point with band energies, 3 runs (6 atoms, bands at 74 k-points): from 9 s (270 k-points) to 17 s (240 k-points) on 4 vCPUs, summing to 43 s.", "Together these used 14 vCPU-minutes."]}}